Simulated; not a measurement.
{"formula": "NiHI3", "space_group": "P-1", "property": "orbital make-up of the electronic states", "method": {"name": "r²SCAN+U+rVV10 (U = 2.4 eV on Ni), with Löwdin's projections of the states", "program": "our DFT code", "known_error": "In our tests on eleven compounds of Cr to Ni, VASP's U, which acts on other orbitals than our DFT code's, gave the d states 1 to 9 points more of the valence edge, in one made the lowest empty state another band's, and moved the d states' centre up by up to 0.4 eV and the anion's p down by up to 0.6 in the five where those were compared, while another choice of orbitals often changes a share by 10 to 60% of itself."}, "notes": ["Our DFT code projects the states on free atoms' orbitals, made orthogonal by Löwdin's method, and our own script averages over energy, so counts and shares are approximate.", "A shell's centre is the mean energy of the middle 80% of its filled states, over all its element's atoms, and its marks are the means around their 10% and 90% points. Its count includes its share of the bonds, so a formally empty shell has one too.", "Energies are from the valence-band top, and states are counted down to −12 eV, or −17 for I 5p. A shell may have gaps between its marks, so its centre is a mean and needn't be a level. Weight in a distant band can pull a mark far out, and the centre too.", "The U lowers the filled states of the shell that it acts on and raises the empty ones, so these figures depend on its size.", "The shares of the highest filled and the lowest empty state are means over any states that are degenerate with them. Those within 0.3 eV can differ, since a flatter band nearby can outweigh that state.", "The rest of the states lies in shells that aren't named, such as most elements' outer s, or in no orbital, as between the atoms. Most metals' empty p shells aren't projected on, so their neighbours' counts and shares take in part of that weight.", "These states are calculated without spin–orbit coupling, which would split I 5p.", "The remaining notes are on the crystal's structure and ground state.", "In our tests on five chlorides and bromides, the gap in r²SCAN with a U was up to 1.5 eV too narrow.", "With spin–orbit coupling a gap in r²SCAN+U+rVV10 is usually too narrow, so it needn't be nearer the real one than the gap without.", "r²SCAN+U+rVV10 can choose the wrong magnetic order, or give one to a crystal that really has none."], "caution": "The crystal's structure or ground state is in some doubt; see the notes after the results.", "values": {"filled_shells": {"Ni 3d": {"electrons_per_atom": 8.4, "centre_eV": -3.88, "lower_mark_eV": -5.4, "upper_mark_eV": -2.1}, "H 1s": {"electrons_per_atom": 0.7, "centre_eV": -5.33, "lower_mark_eV": -5.7, "upper_mark_eV": -3.6}, "I 5p": {"electrons_per_atom": 5.3, "centre_eV": -2.12, "lower_mark_eV": -4.8, "upper_mark_eV": -0.5}}, "shares_within_0.3_eV_of_the_valence_band_top_percent": {"I 5p": 95, "Ni 3d": 4, "the rest": 1}, "shares_within_0.3_eV_of_the_conduction_band_bottom_percent": {"Ni 3d": 73, "I 5p": 23, "H 1s": 1, "the rest": 3}, "shares_of_the_highest_filled_state_percent": {"I 5p": 93, "Ni 3d": 6}, "shares_of_the_lowest_empty_state_percent": {"Ni 3d": 73, "I 5p": 22, "H 1s": 1, "the rest": 4}}, "structure": {"cell": {"a": 4.003, "b": 7.163, "c": 10.063, "alpha": 97.3, "beta": 99.6, "gamma": 89.83}, "sites": [["Ni", "2i", 0.173, 0.0428, 0.3325], ["H", "2i", 0.2397, 0.2347, 0.0358], ["I", "2i", 0.0896, 0.3405, 0.1711], ["I", "2i", 0.2575, 0.7716, 0.5096], ["I", "2i", 0.3855, 0.1439, 0.8166]], "relaxed_in": "r²SCAN+U+rVV10 (U = 2.4 eV on Ni)", "starting_structure": "a calculated one from the Alexandria database"}, "ground_state": {"method": "r²SCAN+U+rVV10", "program": "our DFT code", "energy_above_hull_meV_per_atom": 41, "magnetic_order": "antiferromagnetic"}, "notes_on_the_results": {"notes": ["The remaining notes are on the crystal's structure and ground state.", "The crystal's relaxation moved far from the starting structure.", "The ground state's band edges weren't searched for again with spin–orbit coupling, so its gap with that may be too wide."]}, "run_times": {"this_property": ["Our DFT code, r²SCAN+U+rVV10 single point with density of states (20 atoms, 63 k-points, 350-point k-mesh for the density of states, spin-polarised): 3.9 min on 16 vCPUs (Intel Xeon)."]}}